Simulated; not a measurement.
{"formula": "Pd5BiTe", "space_group": "P4/mmm", "property": "plasma frequency and Fermi velocity", "method": {"name": "r²SCAN", "program": "The DFT code and BoltzTraP2 26.3.1", "known_error": "In our tests on 28 metals, its plasma frequencies missed the measured ones by 13% in the median and were mostly too high, most of all in the magnets Fe and FeSn, at 1.7 and 2.6 times the measured."}, "notes": ["BoltzTraP2 interpolated the bands from 360 irreducible k-points. The sums over the Fermi surface are at 300 K, without spin–orbit coupling. The plasma frequency is Drude's, unscreened. All electrons are taken to have one mean free path λ, which isn't calculated. Correlations that make electrons heavier are left out."], "structure": {"cell": {"a": 4.287, "c": 7.022}, "sites": [["Pd", "1a", 0, 0, 0], ["Pd", "4i", 0, 0.5, 0.2747], ["Bi", "1c", 0.5, 0.5, 0], ["Te", "1b", 0, 0, 0.5]], "relaxed_in": "r²SCAN", "starting_structure": "a calculated one from the Alexandria database"}, "values": {"plasma_frequency_eV": 4.79, "rms_fermi_velocity_1e5_m_per_s": 5.01, "resistivity_times_mean_free_path_1e-16_ohm_m2": 11.7, "lowest_plasma_frequency_eV": 4.22, "highest_plasma_frequency_eV": 5.06, "resistivity_times_mean_free_path_along_best_axis_1e-16_ohm_m2": 10.3, "resistivity_times_mean_free_path_along_worst_axis_1e-16_ohm_m2": 15.8}, "ground_state": {"method": "r²SCAN", "program": "dft", "energy_above_hull_meV_per_atom": 41, "magnetic_order": "none"}, "notes_on_the_results": {"notes": ["The plasma frequency is 5.06 eV in the ab plane and 4.22 along c, with a root mean square of 4.79. On their own k-mesh, these sums have 0.65 states per eV and atom at the Fermi level.", "The resistivity times λ is 10.3 × 10⁻¹⁶ Ω m² in the ab plane and 15.8 along c, with a harmonic mean of 11.7."]}, "run_times": {"this_property": ["r²SCAN single point with band energies, 2 runs (7 atoms, 384 k-points): 17 s (bands at 72 k-points) and 18 s (bands at 160 k-points) on 4 vCPUs (AMD EPYC).", "r²SCAN single point with band energies, 3 runs (7 atoms, 384 k-points): from 10 s (bands at 360 k-points) to 16 s (bands at 320 k-points) on 16 vCPUs (AMD EPYC), summing to 38 s.", "BoltzTraP2, band interpolation and Boltzmann transport, 3 runs (7 atoms, 5 bands): from 5 s (72 irreducible k-points) to 6 s (360 irreducible k-points) on 4 vCPUs (AMD EPYC), summing to 16 s.", "Together these used 14 vCPU-minutes."]}}